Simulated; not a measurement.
{"material": "amorphous Si₆₂Al₃₈ oxynitride with 56% N", "family": "silicate glasses and oxynitrides", "design": {"base": "Al", "second": "Si", "second_percent": 62, "third": null, "third_percent": 0, "fourth": null, "fourth_percent": 0, "nitrogen": 56}, "nominal_atomic_percent": {"Al": 15.74, "N": 32.8, "O": 25.77, "Si": 25.68}, "method": "One cell of this glass, which learned potentials quenched from the melt and DFT then relaxed. One cell's values scatter about the glass's. Springs kept the hot anions from pairing. So fast a quench leaves more disorder than a real glass has, and the composition may really crystallise or unmix. VASP then calculated the cells in r²SCAN+rVV10 at one k-point, without spin. A cell counts as relaxed if no force is over 0.15 eV/Å. A learned potential proposes how the ions follow a strain or a field, and directions in which it slides are pinned. That can leave one cell's modulus a fifth too high. The moduli are Voigt's averages, an upper bound. Neighbours are counted within 1.32 times the cation's usual distance to its three nearest anions, and their means are over the cations. The mean bond length averages each kind of bond's median. The formation energy is from the elements' crystals and molecules, whose runs had their own cutoff and k-meshes, with no correction. The electrons' responses are plain r²SCAN's. The spectrum is of independent electrons on a finer mesh, with the empty bands raised by HSE06's shift. Tauc's line is fitted where α is 30,000 to 200,000 per cm, and no gap is given where it ends well below the cells' lowest transitions. The index is at 633 nm, from ε∞ in a finite field, with that spectrum's dispersion.", "check_against_measurements": {"summary": "Against measurements on dense films and bulk glasses of oxides and oxynitrides, this method's mean error, and its root-mean-square error in a change, were: density 1% low and 5% (45 cases); Young's modulus 18% low and 21% (29 cases); index 1% high and 3% (34 cases); dielectric constant κ 3% low and 37% (76 cases); Tauc gap 13% low and 23% (31 cases, and 1 with no value). Over amorphous materials of all sorts, they were 1% high and 2% for 50 bond lengths, and 1% high and 13% for 53 coordination numbers. No formation energy or thermal conductivity was compared.", "properties": {"density": {"bar": "met", "least_change_taken_as_resolved": "12%"}, "Young's modulus": {"bar": "missed, with an error in a change of 21% (23% among films), against a bar of 11% and 64% for predicting no change", "least_change_taken_as_resolved": "26%"}, "refractive index": {"bar": "missed, with an error in a change of 4.1% among films, against a bar of 3.5% and 19% for predicting no change", "least_change_taken_as_resolved": "7%"}, "dielectric constant κ": {"bar": "missed, with an error in a change of 37% (45% among films), against a bar of 15% and 90% for predicting no change", "least_change_taken_as_resolved": "45%"}, "Tauc gap": {"bar": "missed, with an error in a change of 23%, against a bar of 9% and 39% for predicting no change", "least_change_taken_as_resolved": "26%"}, "mean bond length": {"bar": "missed, with an error in a change of 2.7% among films, against a bar of 2% and 22% for predicting no change", "least_change_taken_as_resolved": "4%"}, "mean coordination number": {"bar": "missed, with an error in a change of 13% (15% among films), against a bar of 10% and 69% for predicting no change", "least_change_taken_as_resolved": "17%"}}}, "atoms_in_the_cell": {"Al": 15, "N": 33, "O": 25, "Si": 26}, "density_g_per_cm3": 2.927, "youngs_modulus_gpa": 172.047, "mean_coordination": 4.073, "mean_bond_length_angstrom": 1.763, "formation_energy_ev_per_atom": -1.888, "bulk_modulus_gpa": 105.626, "shear_modulus_gpa": 70.022, "failures": [], "structure_from_the_learned_potential": {"cubic_cell_side_angstrom": 10.435, "positions_angstrom": {"Al": [[5.135, 9.309, 4.976], [8.184, 8.633, 5.961], [6.211, 7.251, 3.167], [4.718, 0.355, 9.403], [6.332, 6.655, 0.366], [2.731, 8.243, 6.066], [7.463, 10.037, 3.271], [8.891, 7.07, 3.681], [2.853, 4.103, 9.995], [7.579, 1.97, 9.891], [3.976, 3.15, 5.631], [7.708, 9.585, 9.08], [9.745, 1.185, 4.695], [6.85, 4.423, 4.027], [5.665, 8.223, 7.933]], "N": [[7.652, 8.205, 7.685], [1.536, 7.036, 5.393], [2.091, 3.719, 8.39], [2.097, 9.147, 2.2], [3.055, 5.657, 0.431], [2.501, 6.429, 8.239], [3.199, 9.569, 4.713], [8.793, 0.662, 8.998], [1.176, 4.543, 3.602], [5.889, 5.909, 4.479], [3.497, 0.263, 0.38], [9.612, 3.047, 4.947], [2.966, 6.792, 3.178], [8.68, 0.189, 5.997], [4.594, 7.706, 6.239], [8.672, 8.394, 10.101], [1.219, 0.855, 8.798], [7.576, 7.063, 1.828], [2.845, 2.263, 4.478], [5.101, 7.092, 9.446], [7.007, 3.043, 2.786], [2.25, 8.23, 9.962], [1.641, 8.926, 7.329], [6.201, 0.616, 4.296], [0.583, 5.005, 6.561], [0.726, 0.335, 3.898], [7.216, 1.97, 6.953], [10.049, 2.5, 7.428], [10.27, 7.159, 8.088], [0.566, 10.357, 0.772], [3.585, 4.911, 6.126], [7.444, 8.426, 4.245], [5.893, 1.762, 9.346]], "O": [[9.323, 7.282, 5.552], [8.149, 3.525, 9.418], [0.091, 6.78, 3.141], [5.249, 6.224, 1.784], [2.142, 2.297, 1.956], [6.088, 4.24, 8.0], [8.658, 0.98, 3.291], [3.728, 10.365, 8.019], [9.532, 8.952, 2.425], [8.401, 1.537, 0.88], [7.763, 6.027, 9.255], [9.66, 3.298, 2.295], [8.466, 4.719, 6.993], [5.49, 3.21, 4.653], [8.598, 5.198, 3.89], [3.846, 2.912, 0.18], [3.636, 4.277, 2.76], [1.857, 0.877, 6.308], [4.917, 8.555, 3.237], [5.971, 9.548, 9.166], [4.532, 2.313, 7.019], [6.057, 9.844, 6.443], [4.679, 1.621, 2.37], [0.16, 2.555, 10.069], [7.232, 9.696, 1.58]], "Si": [[7.626, 4.601, 8.392], [2.367, 3.321, 3.228], [4.678, 6.11, 5.613], [5.833, 2.585, 7.893], [8.717, 7.353, 8.762], [3.695, 5.721, 2.01], [1.416, 7.772, 8.522], [2.192, 9.624, 0.541], [0.535, 9.862, 2.444], [2.208, 0.661, 4.736], [8.406, 2.284, 2.268], [3.237, 8.525, 3.245], [2.158, 0.041, 7.677], [5.757, 2.085, 3.453], [8.32, 8.511, 1.297], [1.445, 6.27, 3.845], [3.417, 6.875, 9.688], [10.38, 0.901, 9.992], [6.922, 0.69, 5.886], [8.796, 1.339, 7.41], [0.175, 6.684, 6.391], [9.786, 3.843, 6.452], [0.897, 2.531, 8.576], [3.526, 1.738, 1.217], [9.923, 4.123, 3.661], [2.218, 5.029, 7.254]]}}, "structure_relaxed_by_dft": {"cubic_cell_side_angstrom": 10.425, "positions_angstrom": {"Al": [[5.133, 9.296, 4.968], [8.162, 8.614, 5.956], [6.203, 7.239, 3.158], [4.714, 0.354, 9.398], [6.343, 6.639, 0.355], [2.724, 8.237, 6.053], [7.462, 10.021, 3.265], [8.868, 7.062, 3.651], [2.831, 4.105, 9.99], [7.571, 1.961, 9.888], [3.986, 3.149, 5.626], [7.697, 9.568, 9.081], [9.732, 1.189, 4.7], [6.852, 4.414, 4.012], [5.648, 8.224, 7.926]], "N": [[7.638, 8.183, 7.682], [1.526, 7.04, 5.378], [2.09, 3.709, 8.378], [2.1, 9.153, 2.204], [3.043, 5.661, 0.435], [2.498, 6.417, 8.231], [3.202, 9.573, 4.71], [8.779, 0.656, 8.992], [1.177, 4.546, 3.588], [5.888, 5.897, 4.47], [3.495, 0.265, 0.383], [9.6, 3.048, 4.941], [2.971, 6.791, 3.179], [8.669, 0.18, 5.993], [4.58, 7.698, 6.224], [8.672, 8.381, 10.092], [1.204, 0.842, 8.799], [7.588, 7.045, 1.835], [2.85, 2.269, 4.474], [5.1, 7.086, 9.434], [7.006, 3.034, 2.763], [2.249, 8.232, 9.942], [1.623, 8.915, 7.311], [6.193, 0.612, 4.294], [0.585, 5.004, 6.547], [0.728, 0.34, 3.91], [7.201, 1.96, 6.956], [10.039, 2.494, 7.42], [10.257, 7.144, 8.079], [0.564, 10.353, 0.785], [3.581, 4.903, 6.11], [7.427, 8.419, 4.241], [5.877, 1.775, 9.356]], "O": [[9.299, 7.266, 5.537], [8.131, 3.512, 9.401], [0.086, 6.785, 3.126], [5.248, 6.236, 1.784], [2.138, 2.288, 1.962], [6.07, 4.242, 7.986], [8.648, 0.978, 3.292], [3.722, 10.336, 8.022], [9.512, 8.961, 2.438], [8.434, 1.522, 0.869], [7.742, 6.02, 9.265], [9.664, 3.292, 2.288], [8.46, 4.721, 6.998], [5.497, 3.21, 4.645], [8.59, 5.19, 3.879], [3.837, 2.924, 0.188], [3.645, 4.276, 2.758], [1.869, 0.889, 6.315], [4.916, 8.546, 3.236], [5.966, 9.548, 9.156], [4.529, 2.295, 7.006], [6.048, 9.82, 6.438], [4.681, 1.612, 2.367], [0.177, 2.565, 10.067], [7.218, 9.681, 1.574]], "Si": [[7.607, 4.601, 8.388], [2.37, 3.324, 3.223], [4.674, 6.1, 5.596], [5.82, 2.58, 7.894], [8.708, 7.336, 8.755], [3.697, 5.721, 2.006], [1.413, 7.762, 8.512], [2.186, 9.622, 0.54], [0.534, 9.858, 2.453], [2.211, 0.676, 4.741], [8.414, 2.278, 2.259], [3.234, 8.523, 3.247], [2.148, 0.034, 7.679], [5.76, 2.08, 3.446], [8.319, 8.498, 1.295], [1.44, 6.273, 3.831], [3.418, 6.872, 9.676], [10.351, 0.909, 10.003], [6.911, 0.682, 5.884], [8.789, 1.334, 7.404], [0.166, 6.681, 6.373], [9.778, 3.841, 6.448], [0.9, 2.522, 8.565], [3.524, 1.738, 1.216], [9.918, 4.122, 3.653], [2.22, 5.018, 7.242]]}}, "run_times": ["melt and quench on the learned potential PET-MAD-S 1.6 (with VASP's single points, to correct its pressure), 6 runs (99 to 104 atoms): 4,591 to 7,892 s each on 4 vCPUs (AMD EPYC).", "r²SCAN+rVV10 relaxation in VASP, 6 runs (99 to 104 atoms): 277 to 542 s each on 16 vCPUs (AMD EPYC).", "r²SCAN response to a field in VASP, 4 runs (99 to 104 atoms): 508 to 886 s each on 16 vCPUs (AMD EPYC, Intel Xeon).", "r²SCAN+rVV10 force constants in VASP, 4 runs (99 to 104 atoms): 396 to 541 s each on 16 vCPUs (AMD EPYC, Intel Xeon).", "r²SCAN+rVV10 elastic constants in VASP, 5 runs (99 to 104 atoms): 618 to 875 s each on 16 vCPUs (AMD EPYC, Intel Xeon).", "HSE06 levels in VASP, 4 runs (99 to 104 atoms): 76 to 135 s each on 16 vCPUs (AMD EPYC, Intel Xeon).", "r²SCAN optical spectrum in VASP, 4 runs (99 to 104 atoms): 381 to 486 s each on 16 vCPUs (AMD EPYC).", "r²SCAN+rVV10 elastic constants in VASP, with no result: 495 s on 16 vCPUs (AMD EPYC)."]}